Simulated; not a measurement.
{"formula": "LuFe2B2", "space_group": "I4/mmm", "property": "phonon-limited electrical resistivity", "method": {"name": "Harmonic phonons and their coupling to each spin's electrons by linear response in PBEsol, without spin–orbit coupling, and then the Boltzmann equation with the spins held in the ground state's order, whose result our own script scales to the converged plasma energies", "program": "dft", "known_error": "It leaves out magnons and disorder of the spins, and in our tests it gave 0.24 to 0.79 times the measured resistivities of seven magnets that are ordered at 300 K, and Fe's current a polarisation of 21%, against 77% measured in a film (arXiv:2412.20531)."}, "notes": ["The mesh of phonons stands for a supercell 13 Å wide.", "The resistivity that is given without an axis is the inverse of the conductivity's mean over directions, any mean free path is a mean too, and each plasma energy a root mean square.", "Magnons and disorder of the spins are left out. They add to the resistivity and mix the two spins' currents, the more so the nearer the ordering temperature is, which isn't calculated here.", "A magnet's phonons are interpolated plainly, with no correction from the mesh for the Fermi surface, which can put λ a fifth or more off.", "These numbers are for spins that are held in order, which can itself make directions differ. If the real crystal orders only below 300 K, or not at all, then at 300 K its current isn't polarised, and any disordered moments may scatter more than the phonons do.", "It's in PBEsol since we don't run r²SCAN's linear response on magnets.", "The remaining notes are on the crystal's structure and ground state.", "r²SCAN puts the magnetic metals Cr, Fe and Co too low in energy beside many of their compounds, so one that has been made can seem unstable, most of all where that element is among its competing phases.", "r²SCAN can give a metal moments that are too large, or that the real one lacks, and can choose the wrong order."], "caution": "Some of these results are doubtful; see the notes after them.", "structure": {"cell": {"a": 3.436, "c": 9.322}, "sites": [["Lu", "2a", 0, 0, 0], ["Fe", "4d", 0, 0.5, 0.25], ["B", "4e", 0, 0, 0.394]], "relaxed_in": "r²SCAN", "starting_structure": "a calculated one from the Materials Project"}, "values": {"resistivity_300K_microohm_cm": 30, "resistivity_by_axis_300K_microohm_cm": {"a": 34, "c": 24}, "current_weighted_mean_free_path_300K_nm": 4.7, "currents_spin_polarisation_towards_the_majority_percent": 52, "largest_size_of_that_polarisation_along_any_direction_percent": 88, "carriers_by_spin": {"majority": {"plasma_energy_eV": 3.9, "states_at_fermi_level_per_eV_per_atom": 0.28, "electron_phonon_coupling_lambda": 0.66, "transport_electron_phonon_coupling": 0.62}, "minority": {"plasma_energy_eV": 2.2, "states_at_fermi_level_per_eV_per_atom": 0.32, "electron_phonon_coupling_lambda": 0.65, "transport_electron_phonon_coupling": 0.61}}}, "ground_state": {"method": "r²SCAN", "program": "dft", "energy_above_hull_meV_per_atom": 43, "magnetic_order": "ferromagnetic"}, "notes_on_the_results": {"notes": ["The values aren't for the structure given, but for the one to which it relaxes again in PBEsol, where its volume is 2.9% smaller. The moments within its atoms' spheres are 31% below the ground state's, and its net moment is 2.58 μB per formula unit, against the ground state's 3.32.", "The current is shared between the spins by Ziman's formula, as if only phonons scattered, and no collision flipped a spin. Its polarisation is then +52% in the mean over directions, and runs from +27% to +88% with the direction.", "Any mean free path isn't scaled to the converged plasma energies, and its convergence wasn't checked. With an eighth of the points on the mesh for the Fermi surface, the resistivity differs by up to 8%. For any spin that carries much of the current, the full mesh's density of states is within 3% of the converged one. The phonons' own mesh wasn't refined. At q = (0.5, 0, 0.5) in the reciprocal axes of the cell that is given, where a distortion would double the primitive cell, the phonons are merely interpolated, so an instability there could be missed."]}, "run_times": {"this_property": ["PBEsol single point, 2 runs (5 atoms, spin-polarised): 4 s (147 k-points) and 20 s (1,600 k-points) on 4 vCPUs (Intel Xeon).", "PBEsol relaxation (5 atoms, 800 k-points, spin-polarised, 6 steps): 26 s on 4 vCPUs (Intel Xeon).", "PBEsol DFPT electron–phonon coupling with its ground state and Boltzmann resistivity (5 atoms, 256 k-points, 32-point q-mesh, 6,912-point fine k- and q-mesh, spin-polarised): 25 min on 16 vCPUs (Intel Xeon).", "Together these used 6.8 vCPU-hours."]}}